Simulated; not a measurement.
{"conductor": "Ru (hcp)", "boundary": "(11-23)[1-100] symmetric tilt boundary", "disorientation_deg": 87, "guest": "Al", "series": ["The resistance that guests add to the (11-23)[1-100] symmetric tilt boundary of Ru (hcp)", "The resistance that Al adds to conductors' grain boundaries"], "method": "Landauer transmission at zero bias between two semi-infinite perfect crystals, from plane-wave PAW DFT in our DFT code, in r²SCAN, PBEsol and LAK (the meta-GGA of Lebeda, Aschebrock and Kümmel), all on one structure. The junction's potential comes from a slab of 101 atoms, with about 15 Å or more of each crystal, k-points that span 38 Å or more, a Gaussian smearing of 0.1 eV and no search for lower electronic states. Each crystal's potential comes from a bulk run of its own. The plane waves fade out smoothly around 450 eV in r²SCAN, 360 eV in PBEsol and 570 eV in LAK. The conductance per area, G, is averaged over the electrons' energies at 300 K, with the atoms at rest, and is summed over 537 inequivalent k-points in r²SCAN, which the program refined. With G₁ and G₂ the perfect crystals' ballistic conductances, the specific resistance is 1/G − (1/G₁ + 1/G₂)/2, a formula that takes the arriving electrons' directions to be randomised. 1 fΩ m² is 10⁻¹⁵ Ω m². Those sizes and methods are of the cell with 3.63 guests per nm². The clean boundary has the same cutoffs, in its own repeat.", "structure_found_by": "The clean boundary is flat, ordered and at 0 K. 1,621 trials on interatomic potentials, ranked by the learned potential PET-MAD, proposed its forms. r²SCAN relaxed the best in a periodic bicrystal, whose boundaries are about 13 Å apart, and this is the lowest that ended soundly, or the simplest that ties with it. It was then set between two perfect crystals at r²SCAN's lattice, which were held at the offset of that bicrystal's grains, and r²SCAN relaxed the 19 Å between them again, in a slab with about 7 Å or more of each. At 1.21 guests per nm², a learned potential proposed the guest's sites, r²SCAN relaxed 6 of them, and the lowest sound one was taken. Each denser cell starts from that site in a smaller repeat, with no new search, so it needn't be the lowest form at its coverage, and whether it would form wasn't calculated. Every cell was relaxed as a bicrystal with guests at one of its two boundaries, whose grains could part and slide, and then between perfect crystals as the clean one was. The guests are an ordered array, and not a random one. The dilute guest had no moment over 0.1 μB, so no cell has spin.", "tests": "On 15 ordered grain boundaries in 11 conductors, 25 Å of each crystal in the slab changed the resistance by at most 0.5%. Relaxing a region about 10 Å thicker around each of those boundaries changed its resistance by at most 2%. As a second code, SIESTA with TBtrans repeated 200 of our smaller ordered boundaries in PBEsol, on the same structures and by the same formula. Of those, 95 had a guest, and 183 were drawn at random. It gave no result on 2 more. Our DFT code's whole resistance differed from SIESTA's by a median 1.3%, and by at most 20%. In seven null tests, in which the guest was the host's own atom in a shaken supercell, the resistance came within 1.5% of the clean boundary's, and our margin for a real change is twice that. Without the refined run, what the guests add in the main method moved by a median 0.2% of the clean boundary's resistance, and by at most 3%, in 51 cells of 19 cases. A null test at copper's coherent twin was then 3.6% off, so without that run the margin is 7% at a boundary that reflects under a tenth.", "lab_check": "We found no usable measurement of what a known amount of an impurity adds to a boundary's resistance. On elemental metals' clean boundaries this method missed its lab check, as in earlier studies, since real polycrystals resisted up to several times as much.", "the_dilute_site": {"about": "In r²SCAN, PBEsol and RPBE, on r²SCAN's structures, scaled to each method's lattice, at a fixed length and at 0 K. A negative energy favours the boundary over the guest's lowest site in the bulk. In 20 tests, twice the area moved such an energy by about 0.04 eV on average (3 to 6% of the mean size), and by 0.2 eV at most. The lab check above isn't of these energies.", "sort": "in place of Ru", "distance_from_the_boundary's_plane_A": 0.0, "segregation_energy_eV": {"r²SCAN": -0.79, "PBEsol": -0.84, "RPBE": -0.75}}, "by_coverage": [{"guests_per_nm2": 1.21, "guests'_spacing_along_their_rows_and_between_those_A": [9.2, 9.0], "doubts": ["Some of these results are doubtful; see the notes after them."], "results": {"r²SCAN": {"specific_resistance_fOhm_m2": 0.641, "conductance_per_fOhm_m2": 0.8232, "perfect_crystal's_ballistic_conductance_per_fOhm_m2": 1.74, "percent_of_channels_reflected": 52.8, "program's_estimate_of_the_k_sum's_error_in_the_conductance_percent": 0.8}, "PBEsol": {"specific_resistance_fOhm_m2": 0.641, "conductance_per_fOhm_m2": 0.8199, "perfect_crystal's_ballistic_conductance_per_fOhm_m2": 1.73, "percent_of_channels_reflected": 52.6, "program's_estimate_of_the_k_sum's_error_in_the_conductance_percent": 0.9}, "LAK": {"specific_resistance_fOhm_m2": 0.646, "conductance_per_fOhm_m2": 0.8215, "perfect_crystal's_ballistic_conductance_per_fOhm_m2": 1.75, "percent_of_channels_reflected": 53.0, "program's_estimate_of_the_k_sum's_error_in_the_conductance_percent": 0.7}}, "clean_boundary's_specific_resistance_fOhm_m2": {"r²SCAN": 0.649, "PBEsol": 0.648, "LAK": 0.657}, "added_resistance_fOhm_m2": {"r²SCAN": -0.009, "PBEsol": -0.006, "LAK": -0.011}, "added_as_percent_of_the_clean": {"r²SCAN": -1, "PBEsol": -1, "LAK": -2}, "agreement": "The change is within our margin of 3% in every method.", "in_r²SCAN": {"guest's_neighbours_within_1.25_times_its_shortest_bonds_A": {"Ru": [2.64, 2.64, 2.65, 2.66, 2.77, 2.78, 2.84, 2.84, 2.86, 2.87, 2.94, 2.95]}, "widening_over_the_clean_boundary_A": 0.0, "grains'_slide_from_the_start_A": 0.06, "largest_change_in_a_distance_under_3.5_A_from_the_start_A": 0.02, "guest's_Bader_charge_e": 1.85}, "notes_on_the_results": {"doubts": ["In r²SCAN and PBEsol and LAK this cell or the clean one lacks the second, refined self-consistent run, so their difference is less sure.", "In the transmission's longer slab r²SCAN leaves a force of 0.12 eV/Å on a relaxed atom."]}}, {"guests_per_nm2": 3.63, "guests'_spacing_along_their_rows_and_between_those_A": [4.7, 5.9], "doubts": ["Some of these results are doubtful; see the notes after them."], "results": {"r²SCAN": {"specific_resistance_fOhm_m2": 0.665, "conductance_per_fOhm_m2": 0.807, "perfect_crystal's_ballistic_conductance_per_fOhm_m2": 1.74, "percent_of_channels_reflected": 53.7, "program's_estimate_of_the_k_sum's_error_in_the_conductance_percent": 0.6}, "PBEsol": {"specific_resistance_fOhm_m2": 0.66, "conductance_per_fOhm_m2": 0.8085, "perfect_crystal's_ballistic_conductance_per_fOhm_m2": 1.73, "percent_of_channels_reflected": 53.3, "program's_estimate_of_the_k_sum's_error_in_the_conductance_percent": 0.7}, "LAK": {"specific_resistance_fOhm_m2": 0.68, "conductance_per_fOhm_m2": 0.7986, "perfect_crystal's_ballistic_conductance_per_fOhm_m2": 1.75, "percent_of_channels_reflected": 54.3, "program's_estimate_of_the_k_sum's_error_in_the_conductance_percent": 0.7}}, "clean_boundary's_specific_resistance_fOhm_m2": {"r²SCAN": 0.649, "PBEsol": 0.648, "LAK": 0.657}, "added_resistance_fOhm_m2": {"r²SCAN": 0.016, "PBEsol": 0.012, "LAK": 0.023}, "added_as_percent_of_the_clean": {"r²SCAN": 2, "PBEsol": 2, "LAK": 4}, "agreement": "The change is within our margin of 3% in some of the methods.", "in_r²SCAN": {"guest's_neighbours_within_1.25_times_its_shortest_bonds_A": {"Ru": [2.6, 2.6, 2.63, 2.63, 2.77, 2.77, 2.83, 2.83, 2.84, 2.84, 2.96, 2.96]}, "widening_over_the_clean_boundary_A": 0.0, "grains'_slide_from_the_start_A": 0.19, "largest_change_in_a_distance_under_3.5_A_from_the_start_A": 0.07, "guest's_Bader_charge_e": 1.91}, "notes_on_the_results": {"doubts": ["In r²SCAN and PBEsol and LAK this cell or the clean one lacks the second, refined self-consistent run, so their difference is less sure.", "In the transmission's longer slab r²SCAN leaves a force of 0.13 eV/Å on a relaxed atom."]}}], "the_boundary": {"about": "In r²SCAN, for the clean boundary in the periodic bicrystal. A bond joins atoms within 3.24 Å. An atom is disturbed if its neighbours lie, as a root mean square, over a tenth of the shortest bond from their places in either grain.", "lattice_constants_A": [2.704, 2.704, 4.262], "energy_J_m2": 1.886, "excess_volume_A3_per_A2": 0.29, "repeat's_area_A2": 27.6, "the_boundary's_plane_is": "no mirror or glide plane", "disturbed_atoms_per_nm2": 32.7, "net_bonds_missing_per_nm2": 7.3, "shortest_distances_A": {"bicrystal": {"Ru–Ru": 2.43}, "bulk": {"Ru–Ru": 2.64}}}, "structure_at_3.63_guests_per_nm2": {"guest's_place_among_the_atoms_between_counted_from_0": 19, "repeat_in_the_plane_A": [[4.6836, 0.0, 0.0], [-2.3418, 5.8839, 0.0]], "lower_crystal": {"fills_the_heights_below_A": 3.328, "vectors_A": [[4.6836, 0.0, 0.0], [2.3418, 5.8839, 0.0], [2.3418, 0.9321, 0.9794]], "atoms_A": [["Ru", 2.171, 1.544, 5.042], ["Ru", 3.732, 0.0, 6.512]]}, "atoms_between_A": [["Ru", -0.95, 3.088, 3.577], ["Ru", -0.169, 0.612, 4.067], ["Ru", 1.39, 4.029, 4.553], ["Ru", 2.171, 1.558, 5.033], ["Ru", -0.949, 4.962, 5.525], ["Ru", -0.171, 2.488, 6.021], ["Ru", 3.731, 0.006, 6.511], ["Ru", 2.177, 3.406, 7.008], ["Ru", 1.394, 0.937, 7.488], ["Ru", -0.175, 4.356, 7.976], ["Ru", 3.729, 1.872, 8.482], ["Ru", 2.181, 5.288, 8.941], ["Ru", 1.381, 2.802, 9.428], ["Ru", 2.168, 0.325, 9.943], ["Ru", -0.972, 3.754, 10.472], ["Ru", -0.155, 1.272, 10.956], ["Ru", 1.373, 4.656, 11.331], ["Ru", 2.227, 2.145, 11.869], ["Ru", -1.056, 5.6, 12.383], ["Al", 0.104, 3.097, 13.021], ["Ru", 1.263, 5.599, 13.66], ["Ru", 2.664, 2.145, 14.173], ["Ru", -1.166, 4.655, 14.711], ["Ru", 0.363, 1.271, 15.087], ["Ru", 1.18, 3.753, 15.57], ["Ru", 2.723, 0.323, 16.099], ["Ru", 3.51, 2.801, 16.614], ["Ru", -1.974, 5.287, 17.101], ["Ru", 1.162, 1.871, 17.561], ["Ru", 0.383, 4.354, 18.066], ["Ru", 3.497, 0.935, 18.554], ["Ru", 2.714, 3.404, 19.034], ["Ru", 1.16, 0.005, 19.531], ["Ru", 0.378, 2.486, 20.021], ["Ru", 1.156, 4.96, 20.517], ["Ru", 2.72, 1.556, 21.01], ["Ru", -1.183, 4.026, 21.49], ["Ru", 0.377, 0.61, 21.975], ["Ru", 1.157, 3.085, 22.466]], "upper_crystal": {"fills_the_heights_above_A": 22.714, "vectors_A": [[-4.6836, 0.0, 0.0], [-2.3418, -5.8839, 0.0], [-2.3418, -0.9321, 0.9794]], "atoms_A": [["Ru", 2.72, -1.547, 18.062], ["Ru", 1.159, -0.003, 19.531]]}}, "run_times": ["r²SCAN relaxation between two leads, in our DFT code (67 atoms): 12 s on one H200.", "r²SCAN relaxation of a bicrystal and its third vector, in our DFT code (156 atoms): 23 s on one H100.", "r²SCAN relaxation of a bicrystal and its third vector, in our DFT code (156 atoms): 115 s on 32 vCPUs (Intel Xeon).", "r²SCAN relaxation between two leads, in our DFT code (201 atoms): 28 s on one H100.", "r²SCAN transmission in our DFT code (303 atoms): 461 s on one H100.", "PBEsol transmission in our DFT code (303 atoms): 413 s on one H100.", "LAK transmission in our DFT code (303 atoms): 613 s on one H100.", "r²SCAN transmission in our DFT code, 2 runs (101 atoms): 678 to 1,313 s each on 32 vCPUs (AMD EPYC).", "PBEsol transmission in our DFT code, 2 runs (101 atoms): 894 to 1,056 s each on 32 vCPUs (AMD EPYC 9755, Intel Xeon).", "LAK transmission in our DFT code, 2 runs (101 atoms): 980 to 1,122 s each on 32 vCPUs (AMD EPYC).", "r²SCAN relaxation of a bicrystal and its third vector, in our DFT code, 2 runs (52 atoms): 75 to 155 s each on 16 vCPUs (Intel Xeon 6975P-C).", "r²SCAN relaxation between two leads, in our DFT code (67 atoms): 149 s on 32 vCPUs (AMD EPYC 9755)."]}